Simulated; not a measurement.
{"formula": "Sb2P4O13", "space_group": "C2/c", "property": "band gap under pressure", "method": {"name": "r²SCAN+rVV10, from cells of slightly less and more volume with the shape and atoms relaxed, at 0 K", "program": "dft", "known_error": "In our tests of r²SCAN on nine mostly stiff crystals without moments, the gap's dE/d ln V was on average 1.0 eV from the measured one and its dE/dP 7 meV per GPa, though a soft crystal's error per GPa can be many times that."}, "notes": ["Its molecules, chains or layers are only weakly bound to one another, so the modulus, and any slope per GPa, is rough.", "The slopes leave out spin–orbit coupling, which can change them.", "The remaining notes are on the crystal's structure and ground state.", "The gap in r²SCAN+rVV10 is typically 20 to 30% too narrow, by our tests."], "caution": "Some of these results are doubtful; see the notes after them.", "structure": {"cell": {"a": 11.96, "b": 6.713, "c": 13.45, "beta": 107.49}, "sites": [["Sb", "8f", 0.2016, 0.0108, 0.0728], ["P", "8f", 0.0136, 0.3759, 0.3621], ["P", "8f", 0.2266, 0.4905, 0.6612], ["O", "4e", 0, 0.2812, 0.25], ["O", "8f", 0.0042, 0.2162, 0.4343], ["O", "8f", 0.0929, 0.4712, 0.6601], ["O", "8f", 0.118, 0.484, 0.8893], ["O", "8f", 0.2009, -0.0037, 0.7241], ["O", "8f", 0.2442, 0.3245, 0.1034], ["O", "8f", 0.2513, 0.3088, 0.6053]], "relaxed_in": "r²SCAN+rVV10", "starting_structure": "a guess, made by putting other elements into another crystal's structure, and relaxing or resizing it with learned potentials"}, "values": {"gap_slope_with_pressure_meV_per_GPa": 34.1, "gap_slope_with_log_volume_eV": -1.36, "least_direct_gap_slope_with_log_volume_eV": -1.67, "hydrostatic_bulk_modulus_GPa": 39.9}, "ground_state": {"method": "r²SCAN+rVV10", "program": "dft", "energy_above_hull_meV_per_atom": 0, "band_gap_eV": 5.09, "band_gap_with_spin_orbit_eV": 5.01, "magnetic_order": "none"}, "notes_on_the_results": {"notes": ["With 2% less and more volume (steps of 0.02 in ln V), and the shape and atoms relaxed, the pressure changes by +0.85 and −0.75 GPa, which is a bulk modulus of 39.9 GPa. Each 1% of volume changes a by 0.28%, b by 0.22% and c by 0.42%, and the angles too.", "The r²SCAN+rVV10 gap changes by +28 meV when squeezed and by −27 meV when stretched, so dE/d ln V is −1.36 eV and dE/dP is 34.1 meV per GPa.", "The least direct gap changes by +34 meV when squeezed and by −33 meV when stretched, so its dE/d ln V is −1.67 eV and its dE/dP is 41.8 meV per GPa.", "Its elastic constants didn't settle whether the structure is mechanically stable, and these results are for it with its symmetry kept."]}, "run_times": {"this_property": ["r²SCAN+rVV10 relaxation in a fixed cell, 9 runs (38 atoms, 72 k-points): from 17 s (1 step) to 95 s (7 steps) on 16 vCPUs (AMD EPYC), summing to 6.8 min.", "r²SCAN+rVV10 single point with band energies, 3 runs (38 atoms, 24 k-points, bands at 37 k-points): 17 to 19 s each on 16 vCPUs (AMD EPYC), summing to 54 s.", "Together these used 2.0 vCPU-hours."]}}